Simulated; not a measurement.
{"formula": "CuPdGaO4", "space_group": "Imma", "property": "band gap", "method": {"name": "HSE06, without phonons or spin–orbit coupling, but for the values that name the coupling", "program": "dft", "known_error": "We have no test on such crystals, and in our tests on nine compounds of Pd, Pt or Ir without moments, none an oxide, fluoride or chloride, HSE06 missed the measured gap by 0.3 eV on average, either way."}, "notes": ["The change that spin–orbit coupling makes to the gap is from HSE06 made self-consistent with it.", "Coordinates of k are in the reciprocal axes of the conventional cell.", "The remaining notes are on the crystal's structure and ground state.", "r²SCAN binds monovalent Cu in oxides too weakly against divalent Cu and the metal, by about 0.1 eV for each Cu atom in our test against measurement. So it makes Cu₂O unstable against CuO and Cu, though the real one is stable."], "values": {"band_gap_eV": 0.77, "gap_type": "indirect", "valence_top_at": "Γ", "conduction_bottom_at": "zone-boundary point k = (0, 0, 1)", "least_direct_gap_eV": 1.09, "least_direct_gap_at": "zone-boundary point k = (0, 0, 1)", "band_gap_with_spin_orbit_eV": 0.73, "least_direct_gap_with_spin_orbit_eV": 1.04}, "structure": {"cell": {"a": 5.896, "b": 6.055, "c": 8.453}, "sites": [["Cu", "4e", 0, 0.25, 0.6293], ["Pd", "4a", 0, 0, 0], ["Ga", "4c", 0.25, 0.25, 0.25], ["O", "8h", 0, 0.0301, 0.2406], ["O", "8i", 0.2332, 0.25, 0.0125]], "relaxed_in": "r²SCAN", "starting_structure": "a calculated one from the Alexandria database"}, "ground_state": {"method": "r²SCAN", "program": "dft", "energy_above_hull_meV_per_atom": 56, "band_gap_eV": 0.19, "magnetic_order": "none"}, "run_times": {"this_property": ["HSE06 single point with band energies (14 atoms, 5×5×5 k-mesh, bands at 6 k-points): 44 s on 16 vCPUs (Intel Xeon).", "HSE06 single point (14 atoms, 5×5×5 k-mesh): 28 s on 16 vCPUs (Intel Xeon).", "r²SCAN+SOC single point with band energies (14 atoms, 72 k-points, with a search for the band edges over many further k-points): 18 s on 16 vCPUs (Intel Xeon).", "HSE06+SOC single point with band energies (14 atoms, 5×5×5 k-mesh, bands at 1 k-point): 2.0 min on 32 vCPUs (Intel Xeon).", "Together these used 89 vCPU-minutes."]}}